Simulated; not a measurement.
{"formula": "Sc2MgO", "space_group": "R-3m", "property": "relaxed structure and formation energy", "method": {"name": "r²SCAN", "program": "dft", "known_error": "On compounds other than oxides and halides in our tests, it missed measured formation enthalpies by 0.06 eV per atom and volumes by 1.6% on average. Its competing phases and elements may have used any of our builds. Put on one zero, their energies agreed within 0.13 meV per atom in nine of ten, but about one magnetic run in fifty ended in another state."}, "notes": ["A learned potential took the relaxation's first steps, and DFT finished it. No distortion of lower symmetry was looked for, except any that an order of spins or orbitals brings, so the crystal may be unstable against one.", "The hull is built from a list of measured and predicted phases of these elements, in the same method. Most of those were relaxed by a learned potential and then loosely by DFT, which in a few left the potential's cell as it was.", "In our tests the cohesive energies of 22 transition metals missed by 0.4 eV per atom on average, and a compound carries its elements' errors in proportion.", "The states at the Fermi level are averaged over about 0.1 eV.", "The formation energy is relative to hcp Sc (ferromagnetic in r²SCAN, unlike the real metal; the moments lower that metal by about 40 meV per Sc atom), hcp Mg and O₂ molecules.", "Our list of phases has no other structure of this formula, so none was compared."], "structure": {"cell": {"a": 3.229, "c": 22.915}, "sites": [["Sc", "6c", 0, 0, 0.2194], ["Mg", "3a", 0, 0, 0], ["O", "3b", 0, 0, 0.5]], "relaxed_in": "r²SCAN", "before_relaxation": {"source": "a calculated one from the Alexandria database", "space_group": "R-3m", "cell": {"a": 3.244, "c": 22.987}, "sites": [["Sc", "6c", 0, 0, 0.2196], ["Mg", "3a", 0, 0, 0], ["O", "3b", 0, 0, 0.5]]}}, "values": {"formation_energy_eV_per_atom": -1.577, "energy_above_hull_meV_per_atom": 60, "cohesive_energy_eV_per_atom": 4.73, "band_gap_eV": 0.0, "states_at_fermi_level_per_eV_per_atom": 0.63, "unenhanced_sommerfeld_coefficient_mJ_per_K2_per_mol_of_atoms": 1.5, "density_g_per_cm3": 3.13, "volume_Å3_per_atom": 17.24, "magnetic_order": "none", "dimensions_of_bonding": 3, "is_polar": false, "nearest_neighbours_Å": {"Sc–O": 2.22, "Sc–Mg": 3.21}, "neighbours": {"Sc": "3 O at 2.22 Å, 9 Sc (3 at 3.05 and 6 at 3.23 Å) and 3 Mg at 3.21 Å", "Mg": "6 Sc at 3.21 Å and 6 Mg at 3.23 Å [cuboctahedron]", "O": "6 Sc at 2.22 Å [OSc₆ octahedron, angles 87 to 93°]"}, "lowest_mixture_of_other_formulas": [{"formula": "Sc3MgO", "space_group": "Pm-3m", "share_of_atoms": 0.625, "formation_energy_eV_per_atom": -1.324, "structure_is_from": "OQMD"}, {"formula": "Sc2O3", "space_group": "Ia-3", "share_of_atoms": 0.208, "formation_energy_eV_per_atom": -3.857, "structure_is_from": "the Materials Project"}, {"formula": "ScMg3", "space_group": "P6_3/mmc", "share_of_atoms": 0.167, "formation_energy_eV_per_atom": -0.033, "structure_is_from": "the Materials Project"}], "energy_above_that_mixture_meV_per_atom": 60}, "notes_on_the_results": {"notes": ["Through its 3 O, Sc shares edges with 3 Sc, and corners with 9 Sc (Sc–O–Sc 93 to 180°). That count leaves out Mg.", "The relaxed crystal is itself among the listed phases, one from Alexandria.", "No lower state came from starting with parallel or opposed spins."]}, "run_times": {"relaxation_and_ground_state": ["The learned potential PET-MAD, first guess at the structure, which DFT may not use (4 atoms): 14 s on 4 vCPUs (AMD EPYC).", "r²SCAN single point, 11 runs: from 4 s (4 atoms, 578 k-points, light settings) to 19 s (8 atoms, 392 k-points, spin-polarised, light settings) on 4 vCPUs, summing to 92 s.", "r²SCAN relaxation, 2 runs (4 atoms): 8 s (675 k-points, 6 steps) and 24 s (3,267 k-points, 4 steps) on 4 vCPUs (Intel Xeon).", "r²SCAN single point with band energies (4 atoms, 722 k-points, bands at 319 k-points): 6 s on 4 vCPUs (AMD EPYC 9R05).", "Together these used 9.6 vCPU-minutes."]}}